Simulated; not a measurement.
{"formula": "AgAuP4", "space_group": "Cmmm", "property": "optical response and colour of a metal", "method": {"name": "r²SCAN", "program": "dft", "known_error": "In our tests on 21 metals, its reflectance near 633 nm missed the measured one by 4 percentage points in the median, but by 19 to 28 in copper, TiN and AuAl₂, and in an earlier test by 38 in VN."}, "notes": ["The spectrum is that of independent particles, without local fields or spin–orbit coupling. The free electrons' damping isn't calculated, but taken as 0.1 eV. The transitions between bands are smeared by 0.1 eV, and their lifetimes, which would smooth peaks and dips, are left out.", "A reflectance is a flat surface's at normal incidence, and the colour is that of its mirror reflection in daylight. They and ε are means over polarisations. The film is free-standing and has that mean ε, and the sunlight is AM1.5G. The sphere is far smaller than the wavelength, and a value for a range is a mean over photon energy.", "The lowest plasmon is taken as the first energy at which ε₁ rises through zero with an ε₂ under 2, or under 5 if that zero is sharp. The strongest peak of energy loss can lie far higher. Over 8 eV ε₁ often grazes zero, so the plasmon can be many eV wide, and another zero could have counted. Its energy hasn't been tested against measurement."], "values": {"unscreened_plasma_energy_of_free_electrons_eV": 4.32, "least_unscreened_plasma_energy_over_polarisations_eV": 3.24, "polarisation_of_plasmon_and_onset": "along b", "lowest_plasmon_eV": 16.51, "interband_onset_eV": null, "reflectance_percent": {"450 nm": 34, "550 nm": 41, "633 nm": 46, "650 nm": 46}, "permittivity_at_633_nm": {"ε1": -1.2, "ε2": 11}, "interband_ε2": {"0.5 eV": 2.0, "0.75 eV": 12, "1 eV": 29, "1.25 eV": 25, "1.5 eV": 13, "2 eV": 10, "3 eV": 8.8, "5 eV": 11}, "plasmonic_quality_−ε1/ε2_at_633_nm": 0.11, "colour_CIELAB": {"L*": 71, "a*": 2, "b*": 9, "C*": 9}, "sunlight_absorbed_by_an_opaque_piece_percent": 52, "daylight_through_a_10_nm_film_percent": 46, "width_of_hyperbolic_range_eV": 0.0, "absorption_of_a_small_sphere_in_water_um2_per_um3": {"400 to 700 nm": 18, "700 to 1350 nm": 6.8}, "mean_interband_ε2_from_800_to_2500_nm": 18}, "structure": {"cell": {"a": 3.247, "b": 9.308, "c": 7.795}, "sites": [["Ag", "2a", 0, 0, 0], ["Au", "2d", 0, 0, 0.5], ["P", "8n", 0, 0.172, 0.2623]], "relaxed_in": "r²SCAN", "starting_structure": "a calculated one from the Alexandria database"}, "ground_state": {"method": "r²SCAN", "program": "dft", "energy_above_hull_meV_per_atom": 64, "magnetic_order": "none"}, "notes_on_the_results": {"notes": ["The free electrons' plasma energy is 4.32 eV (3.2 along a, 5.1 along b and 4.5 along c). The plasmon is given for light polarised along b, where the crystal conducts best. That polarisation's ε₁ first rises through zero at 0.68 eV, but with an ε₂ of 19 that is too damped to count as a plasmon. The lowest zero that is sharp, or has little loss, is the plasmon at 16.51 eV.", "Up to 8 eV, the mean ε₂ of the transitions between bands has local peaks of 28 at 1.1 eV, 9.9 at 4.1 eV and 12 at 5.1 eV. For light polarised along b, the ε₂ of the transitions between bands is already over 1 at 0.3 eV, the lowest energy that is looked at, so no onset is given. A clear window, in which it stays under 1 just above the plasmon, is looked for only where the plasmon lies under 5 eV.", "At 633 nm, by axis, ε is 6.7 + 4.9i along a, −7.1 + 19i along b and −3.3 + 9.9i along c. Depending on the polarisation, it reflects 26% along a, 61% along b and 50% along c, a contrast of 35 points.", "The absorption of a small sphere of it in water has no strong, clear peak between 0.5 and 5 eV, but rises to 41 μm² per μm³ by 5 eV. The sphere's plasmon needs ε₁ near −3.5 and a small ε₂.", "From 4.09 eV to 6.72 eV, ε₁ is negative for one polarisation and positive for another, and that is the widest of several such stretches. But to count as hyperbolic it has to be larger in size than ε₂ in both, and no such range is 0.05 eV wide. Within that stretch it comes nearest at 6.18 eV, where ε is −3.3 + 7.4i along a, −1.9 + 7.2i along b and 3.8 + 8.5i along c."]}, "run_times": {"this_property": ["r²SCAN single point with independent-particle optics (6 atoms, 600 k-points, 300-point k-mesh for the optics, 65 bands, k·p interpolation between the k-points): 50 s on 4 vCPUs (AMD EPYC)."]}}